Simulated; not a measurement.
{"formula": "Rh6In3Sn2B2", "space_group": "P-62m", "property": "optical response and colour of a metal", "method": {"name": "r²SCAN", "program": "dft", "known_error": "In our tests on 21 metals, its reflectance near 633 nm missed the measured one by 4 percentage points in the median, but by 19 to 28 in copper, TiN and AuAl₂, and in an earlier test by 38 in VN."}, "notes": ["The spectrum is that of independent particles, without local fields or spin–orbit coupling. The free electrons' damping isn't calculated, but taken as 0.1 eV. The transitions between bands are smeared by 0.1 eV, and their lifetimes, which would smooth peaks and dips, are left out.", "A reflectance is a flat surface's at normal incidence, and the colour is that of its mirror reflection in daylight. They and ε are means over polarisations. The film is free-standing and has that mean ε, and the sunlight is AM1.5G. The sphere is far smaller than the wavelength, and a value for a range is a mean over photon energy.", "The lowest plasmon is taken as the first energy at which ε₁ rises through zero with an ε₂ under 2, or under 5 if that zero is sharp. The strongest peak of energy loss can lie far higher. Over 8 eV ε₁ often grazes zero, so the plasmon can be many eV wide, and another zero could have counted. Its energy hasn't been tested against measurement."], "structure": {"cell": {"a": 6.567, "c": 5.618}, "sites": [["Rh", "6i", 0.2519, 0, 0.2577], ["In", "3f", 0.5941, 0, 0], ["Sn", "2d", "1/3", "2/3", 0.5], ["B", "1a", 0, 0, 0], ["B", "1b", 0, 0, 0.5]], "relaxed_in": "r²SCAN", "starting_structure": "a calculated one, made by putting other elements into a structure from the Materials Project or the Crystallography Open Database and relaxing it with the learned potential PET-OMat"}, "values": {"unscreened_plasma_energy_of_free_electrons_eV": 3.52, "least_unscreened_plasma_energy_over_polarisations_eV": 3.15, "polarisation_of_plasmon_and_onset": "along c", "lowest_plasmon_eV": 13.34, "interband_onset_eV": null, "reflectance_percent": {"450 nm": 46, "550 nm": 49, "633 nm": 51, "650 nm": 52}, "permittivity_at_633_nm": {"ε1": -1.1, "ε2": 16}, "interband_ε2": {"0.5 eV": 52, "0.75 eV": 53, "1 eV": 39, "1.25 eV": 23, "1.5 eV": 21, "2 eV": 15, "3 eV": 12, "5 eV": 9.8}, "plasmonic_quality_−ε1/ε2_at_633_nm": 0.07, "colour_CIELAB": {"L*": 75, "a*": 1, "b*": 4, "C*": 4}, "sunlight_absorbed_by_an_opaque_piece_percent": 44, "daylight_through_a_10_nm_film_percent": 31, "width_of_hyperbolic_range_eV": 0.0, "absorption_of_a_small_sphere_in_water_um2_per_um3": {"400 to 700 nm": 16, "700 to 1350 nm": 6.6}, "mean_interband_ε2_from_800_to_2500_nm": 38}, "ground_state": {"method": "r²SCAN", "program": "dft", "energy_above_hull_meV_per_atom": 11, "magnetic_order": "none"}, "notes_on_the_results": {"notes": ["The free electrons' plasma energy is 3.52 eV (3.1 across c and 4.2 along c). The plasmon is given for light polarised along c, where the crystal conducts best. That polarisation's ε₁ first rises through zero at 1.24 eV, but with an ε₂ of 7.9 that is too damped to count as a plasmon. The lowest zero that is sharp, or has little loss, is the plasmon at 13.34 eV.", "For light polarised along c, the ε₂ of the transitions between bands is already over 1 at 0.3 eV, the lowest energy that is looked at, so no onset is given. A clear window, in which it stays under 1 just above the plasmon, is looked for only where the plasmon lies under 5 eV.", "At 633 nm, by axis, ε is −4.5 + 18i across c and 5.8 + 10i along c. Depending on the polarisation, it reflects 58% across c and 37% along c, a contrast of 21 points.", "The absorption of a small sphere of it in water has no strong, clear peak between 0.5 and 5 eV, but rises to 50 μm² per μm³ by 5 eV. The sphere's plasmon needs ε₁ near −3.5 and a small ε₂.", "From 1.24 eV to 2.83 eV, ε₁ is negative for one polarisation and positive for another, and that is the widest of several such stretches. But to count as hyperbolic it has to be larger in size than ε₂ in both, and no such range is 0.05 eV wide. Within that stretch it comes nearest at 1.80 eV, where ε is −6.8 + 22i across c and 4.7 + 11i along c."]}, "run_times": {"this_property": ["r²SCAN single point with independent-particle optics (13 atoms, 392 k-points, 182 bands, k·p interpolation between the k-points): 2.4 min on 4 vCPUs (AMD EPYC)."]}}